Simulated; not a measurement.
{"formula": "HfCo", "space_group": "Cmcm", "property": "Bader charges", "method": {"name": "r²SCAN, with Bader's analysis of the density", "program": "our DFT code", "known_error": "In our tests on over 100 crystals, our DFT code's and VASP's mean charges of an element differed by 0.01 e in the median, and by about 0.3 e at most, in perchlorates, where our DFT code's match a calculation with all the electrons."}, "notes": ["Sites are numbered by element in the order of the structure's list, and are given only where an element's atoms differ by 0.05 e or more.", "A Bader charge is not an oxidation state: in a salt it's usually smaller, and in an alloy it also counts how the atoms share the space.", "Our own script averages the atoms' charges, and gives any maximum of the density on a bond between two like atoms of a non-metal or metalloid to those atoms.", "Electrons between the atoms, as in an electride, count as an atom's unless the density has a maximum there.", "The values leave out spin–orbit coupling.", "The remaining notes are on the crystal's structure and ground state.", "r²SCAN puts the magnetic metals Cr, Fe and Co too low in energy beside many of their compounds, so one that has been made can seem unstable, most of all where that element is among its competing phases.", "r²SCAN can give a metal moments that are too large, or that the real one lacks, and can choose the wrong order."], "structure": {"cell": {"a": 3.154, "b": 18.591, "c": 4.319}, "sites": [["Hf", "4c", 0, 0.0607, 0.25], ["Hf", "4c", 0, 0.8075, 0.25], ["Co", "4c", 0, 0.4375, 0.25], ["Co", "4c", 0, 0.669, 0.25]], "relaxed_in": "r²SCAN", "starting_structure": "a calculated one from the Open Quantum Materials Database"}, "values": {"mean_charges_e": {"Hf": 1.39, "Co": -1.39}, "charges_of_unlike_sites_e": {"Co1": -1.21, "Co2": -1.57}, "mean_basin_volumes_Å3": {"Hf": 14.1, "Co": 17.6}}, "ground_state": {"method": "r²SCAN", "program": "our DFT code", "energy_above_hull_meV_per_atom": 78, "magnetic_order": "antiferromagnetic"}, "notes_on_the_results": {"notes": ["The remaining notes are on the crystal's structure and ground state.", "The crystal lies 78 meV per atom above another structure of this formula, a measured one (COD 1525530) in space group Pm-3m."]}, "run_times": {"this_property": ["Our DFT code, r²SCAN single point with Bader charges (16 atoms, 352 k-points, spin-polarised): 61 s on 16 vCPUs (AMD EPYC)."]}}